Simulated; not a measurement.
{"formula": "PdF2", "space_group": "P2_1/c", "property": "band gap under pressure", "method": {"name": "r²SCAN+rVV10, from cells of slightly less and more volume with the shape and atoms relaxed, at 0 K", "program": "dft", "known_error": "In our tests of r²SCAN on nine mostly stiff crystals without moments, the gap's dE/d ln V was on average 1.0 eV from the measured one and its dE/dP 7 meV per GPa, though a soft crystal's error per GPa can be many times that."}, "notes": ["Its molecules, chains or layers are only weakly bound to one another, so the modulus, and any slope per GPa, is rough."], "caution": "Some of these results are doubtful; see the notes after them.", "values": {"gap_slope_with_pressure_meV_per_GPa": -10.5, "gap_slope_with_log_volume_eV": 0.29, "least_direct_gap_slope_with_log_volume_eV": -0.3, "hydrostatic_bulk_modulus_GPa": 27.8}, "structure": {"cell": {"a": 4.103, "b": 3.761, "c": 5.624, "beta": 111.98}, "sites": [["Pd", "2a", 0, 0, 0], ["F", "4e", 0.272, 0.2358, 0.8178]], "relaxed_in": "r²SCAN+rVV10", "starting_structure": "a calculated one from the Open Quantum Materials Database"}, "ground_state": {"method": "r²SCAN+rVV10", "program": "dft", "energy_above_hull_meV_per_atom": 74, "band_gap_eV": 0.88, "magnetic_order": "none"}, "notes_on_the_results": {"notes": ["With 2% less and more volume (steps of 0.02 in ln V), and the shape and atoms relaxed, the pressure changes by +0.58 and −0.53 GPa, which is a bulk modulus of 27.8 GPa. Each 1% of volume changes a by 0.25%, b by 1.05% and c by −0.15%, and the angles too.", "The r²SCAN+rVV10 gap changes by −6 meV when squeezed and by +5 meV when stretched, so dE/d ln V is 0.29 eV and dE/dP is −10.5 meV per GPa.", "The least direct gap changes by +6 meV when squeezed and by −6 meV when stretched, so its dE/d ln V is −0.30 eV and its dE/dP is 10.8 meV per GPa.", "A slope of under 1 eV in the volume is within the method's error, so even its sign is unsure.", "The remaining notes are on the crystal's structure and ground state.", "The crystal lies 74 meV per atom above another structure of this formula, a measured one (COD 1008246) in space group Pa-3.", "Another structure of this formula, a measured one (COD 2310524) in space group P4_2/mnm, lies 56 meV per atom below the crystal.", "In our tests on compounds of Rh, Ir, Pd, Pt or Au with oxygen or a halogen, so narrow a gap in r²SCAN+rVV10 was typically 45 to 65% narrower than HSE06's, which may itself be too wide."]}, "run_times": {"this_property": ["r²SCAN+rVV10 relaxation in a fixed cell, 9 runs (6 atoms, 490 k-points): from 5 s to 12 s (both of those: 3 steps) on 16 vCPUs, summing to 70 s.", "r²SCAN+rVV10 single point with band energies, 3 runs (6 atoms, 270 k-points, bands at 108 k-points): 5 to 15 s each on 4 vCPUs, summing to 26 s.", "Together these used 20 vCPU-minutes."]}}